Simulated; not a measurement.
{"formula": "Rb2NaGaO3", "space_group": "C2/m", "property": "Bader charges", "method": {"name": "r²SCAN, with Bader's analysis of the density", "program": "our DFT code", "known_error": "In our tests on over 100 crystals, our DFT code's and VASP's mean charges of an element differed by 0.01 e in the median, and by about 0.3 e at most, in perchlorates, where our DFT code's match a calculation with all the electrons."}, "notes": ["A Bader charge is not an oxidation state: in a salt it's usually smaller, and in an alloy it also counts how the atoms share the space.", "Our own script averages the atoms' charges, and gives any maximum of the density on a bond between two like atoms of a non-metal or metalloid to those atoms.", "The remaining notes are on the crystal's structure and ground state.", "The gap in r²SCAN is typically 20 to 30% too narrow, by our tests."], "structure": {"cell": {"a": 6.323, "b": 10.705, "c": 7.508, "beta": 106.47}, "sites": [["Rb", "4g", 0, 0.2107, 0], ["Rb", "4i", 0.1548, 0, 0.3501], ["Na", "4h", 0, 0.2608, 0.5], ["Ga", "4i", 0.3864, 0, 0.8147], ["O", "4i", 0.3083, 0, 0.0437], ["O", "8j", 0.2064, 0.3581, 0.3221]], "relaxed_in": "r²SCAN", "starting_structure": "a calculated one, made by putting other elements into a structure from the Materials Project or the Crystallography Open Database and relaxing it with the learned potential PET-OMat"}, "values": {"mean_charges_e": {"Rb": 0.82, "Na": 0.86, "Ga": 1.79, "O": -1.43}, "mean_basin_volumes_Å3": {"Rb": 24.1, "Na": 9.0, "Ga": 9.3, "O": 18.4}}, "ground_state": {"method": "r²SCAN", "program": "our DFT code", "energy_above_hull_meV_per_atom": 8, "magnetic_order": "none"}, "run_times": {"this_property": ["Our DFT code, r²SCAN single point with Bader charges (14 atoms, 180 k-points): 8 s on 16 vCPUs (Intel Xeon)."]}}